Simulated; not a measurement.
{"material": "amorphous Fe₆₀Co₂₄B₁₆", "nominal_atomic_percent": {"B": 16.0, "Co": 24.0, "Fe": 60.0}, "how_its_cells_were_made": "The learned potential PET-OMat-S 1.0 cooled 4 melts of about 100 atoms (starting temperature 2400 to 2800 K) at 67 to 76 K/ps, with its pressure corrected to DFT's, to 45% of their starting temperature, and then to 300 K in a few ps. VASP, in r²SCAN at one k-point, with collinear spin from a ferromagnetic start, then relaxed each glass's atoms and volume at 0 K. So fast a quench leaves more disorder than a real glass has, and the composition may really crystallise or unmix.", "cell": "Number 3 of 4. One cell's values scatter about the glass's.", "atoms_in_the_cell": {"B": 16, "Co": 24, "Fe": 60}, "structure": {"method": "A learned potential's quench, relaxed in r²SCAN by VASP.", "cubic_cell_side_angstrom": 10.212, "positions_angstrom": {"B": [[5.21, 4.27, 5.5], [2.16, 1.21, 2.85], [8.69, 9.62, 3.41], [9.52, 8.08, 6.21], [5.33, 1.67, 7.85], [0.78, 7.86, 2.31], [9.44, 0.89, 7.3], [1.94, 3.11, 6.77], [4.7, 8.74, 6.37], [1.46, 8.71, 0.87], [6.75, 7.37, 1.15], [9.98, 1.27, 0.81], [9.21, 4.16, 5.87], [0.08, 10.1, 8.48], [4.83, 10.0, 0.1], [8.37, 6.12, 3.61]], "Co": [[8.13, 0.61, 1.67], [0.98, 8.33, 8.87], [4.16, 2.09, 0.43], [7.1, 2.82, 2.99], [8.76, 1.06, 9.38], [6.65, 9.16, 6.19], [0.68, 9.57, 6.61], [0.97, 1.67, 7.9], [3.95, 5.79, 9.41], [0.91, 2.9, 3.22], [3.93, 7.23, 7.5], [5.05, 4.59, 3.38], [2.39, 3.35, 9.06], [9.63, 6.85, 7.92], [5.47, 2.47, 4.62], [7.11, 4.96, 4.94], [4.03, 3.02, 6.78], [3.56, 5.49, 5.27], [8.09, 7.22, 9.76], [5.16, 8.87, 4.22], [4.02, 6.93, 3.4], [1.25, 0.5, 4.43], [1.65, 2.29, 1.13], [5.49, 7.67, 9.63]], "Fe": [[7.91, 2.54, 5.3], [3.8, 2.61, 2.6], [0.11, 5.93, 2.91], [6.81, 7.39, 7.64], [8.9, 2.89, 7.56], [2.79, 2.84, 4.73], [0.8, 4.58, 1.07], [0.09, 6.89, 0.54], [5.06, 5.97, 1.33], [7.9, 7.95, 4.68], [0.09, 2.91, 9.62], [8.88, 3.03, 1.39], [4.89, 3.58, 8.97], [6.98, 9.34, 0.13], [2.5, 1.06, 6.28], [1.44, 7.09, 6.61], [0.17, 8.56, 4.29], [7.29, 0.97, 7.37], [2.53, 4.78, 3.04], [6.88, 0.52, 4.28], [6.42, 3.21, 7.03], [0.43, 10.1, 2.2], [5.95, 3.54, 1.14], [9.54, 9.24, 0.14], [2.88, 9.31, 7.62], [8.59, 9.08, 7.89], [4.8, 8.47, 1.65], [6.85, 9.04, 2.58], [1.81, 6.85, 4.16], [9.13, 4.07, 3.77], [2.82, 4.98, 7.36], [5.46, 6.88, 5.48], [1.59, 5.95, 9.21], [0.2, 2.32, 5.66], [8.76, 7.79, 2.22], [9.24, 1.48, 3.57], [2.86, 8.81, 5.31], [4.84, 0.66, 6.11], [8.88, 10.18, 5.52], [2.49, 6.72, 1.45], [5.36, 9.6, 8.24], [6.53, 5.48, 9.55], [9.19, 5.05, 9.57], [2.5, 8.88, 2.93], [7.91, 5.36, 1.59], [1.44, 0.37, 9.88], [7.56, 3.29, 9.47], [3.21, 8.34, 9.88], [6.43, 6.7, 3.16], [1.16, 4.63, 5.19], [5.34, 5.32, 7.3], [5.62, 0.83, 1.99], [9.55, 6.18, 5.37], [3.55, 1.12, 8.7], [7.95, 5.17, 7.35], [0.39, 4.54, 7.46], [3.32, 4.29, 0.83], [3.88, 0.56, 3.89], [3.13, 0.2, 1.3], [6.22, 1.34, 9.69]]}}, "density": {"method": "The volume that VASP's r²SCAN gave after the learned potential's quench.", "known_error": "Against 31 measured amorphous metals it was 3% high on average, and its root-mean-square error in a change was 9%.", "g_per_cm3": 7.7}}